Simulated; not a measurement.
{"formula": "ZrV6Sn4", "space_group": "R-3m", "property": "magnetic ordering temperature, exchange couplings and magnons", "method": {"name": "r²SCAN linear response, with a classical Monte Carlo", "program": "The DFT code and UppASD 6.0.2"}, "notes": ["The spins are turned slightly, with all the electrons free to relax, and the energy is mapped on E = −Σ J e·e over pairs of unit vectors, so a positive J favours parallel spins.", "The model leaves out anisotropy, which can hold a collinear order against a small gain.", "The Curie–Weiss temperature is much rougher than an ordering temperature, and can have the wrong sign where couplings compete.", "A coupling's neighbours are the number of such pairs that an atom of its first site has, on average.", "The values leave out spin–orbit coupling.", "The remaining notes are on the crystal's structure and ground state.", "r²SCAN can give a metal moments that are too large, or that the real one lacks, and can choose the wrong order."], "caution": "Some of these results are doubtful; see the notes after them.", "values": {"curie_temperature_K": null, "mean_field_temperature_K": null, "curie_weiss_temperature_K": -960, "model_keeps_the_order": false, "magnon_bandwidth_meV": null, "mean_spins_with_what_they_induce_μB": {"V": 0.8}, "chief_couplings": [{"pair": "V–V", "distance_Å": 2.52, "neighbours": 2, "spins": "67% opposed", "J_meV": -75.4}, {"pair": "V–V", "distance_Å": 2.98, "neighbours": 1.33, "spins": "opposed", "J_meV": -29.4}, {"pair": "V–V", "distance_Å": 2.98, "neighbours": 0.667, "spins": "parallel", "J_meV": -20.3}, {"pair": "V–V", "distance_Å": 3.04, "neighbours": 1.33, "spins": "opposed", "J_meV": -30.1}, {"pair": "V–V", "distance_Å": 3.04, "neighbours": 0.667, "spins": "parallel", "J_meV": -16.3}, {"pair": "V–V", "distance_Å": 3.95, "neighbours": 0.333, "spins": "parallel", "J_meV": -22.0}, {"pair": "V–V", "distance_Å": 3.95, "neighbours": 0.667, "spins": "parallel", "J_meV": -8.0}, {"pair": "V–V", "distance_Å": 4.63, "neighbours": 0.333, "spins": "parallel", "J_meV": 5.6}, {"pair": "V–V", "distance_Å": 4.63, "neighbours": 0.667, "spins": "parallel", "J_meV": 2.4}, {"pair": "V–V", "distance_Å": 5.06, "neighbours": 2.67, "spins": "opposed", "J_meV": -2.9}, {"pair": "V–V", "distance_Å": 5.06, "neighbours": 1.33, "spins": "parallel", "J_meV": -1.5}, {"pair": "V–V", "distance_Å": 5.38, "neighbours": 4, "spins": "67% opposed", "J_meV": {"from": -2.6, "to": -1.9}}, {"pair": "V–V", "distance_Å": 5.5, "neighbours": 2.67, "spins": "parallel", "J_meV": 7.3}, {"pair": "V–V", "distance_Å": 5.5, "neighbours": 1.33, "spins": "parallel", "J_meV": 3.5}, {"pair": "V–V", "distance_Å": 5.5, "neighbours": 2, "spins": "parallel", "J_meV": -0.3}]}, "structure": {"cell": {"a": 5.504, "c": 21.868}, "sites": [["Zr", "3a", 0, 0, 0], ["V", "18h", 0.1528, 0.8472, 0.4391], ["Sn", "6c", 0, 0, 0.13], ["Sn", "6c", 0, 0, 0.3295]], "relaxed_in": "r²SCAN", "starting_structure": "a calculated one from the Open Quantum Materials Database"}, "ground_state": {"method": "r²SCAN", "program": "dft", "energy_above_hull_meV_per_atom": 39, "magnetic_order": "ferrimagnetic", "kind_of_order_is_decided_in_this_method": false}, "notes_on_the_results": {"notes": ["In this calculation it is a metal.", "All of one atom's couplings add up to: V +149 meV. In such a sum each counts as positive where it favours this order. The model fades them out between 12 and 24 Å, and each sum is of the faded ones, though the chief couplings are given whole. Pairs that the crystal's symmetry relates have different couplings in this order, which no Heisenberg model on a rigid lattice would give. One cause may be that the order strains the cell, so that the pairs' lengths differ from those listed by up to 0.07 Å. The couplings are therefore averaged, and then add up to: V +105 meV. In the model, parallel spins lie 191 meV per spin above this order, with the structure held.", "Cooled in UppASD, the model ends in a spiral or canted state, 24 meV per spin below this order. That gain is 31.3% of the cooled state's energy. In that state the V–V pairs at 2.52 Å that are parallel in this order have a mean cosine of −0.50, and the V–V pairs at 2.52 Å that are opposed in this order have a mean cosine of −0.50. That is for the averaged couplings. With those that were calculated, a small turn lowers this order's energy markedly, so a canted state or another order may lie lower.", "In a classical Monte Carlo (UppASD) the cooled state orders at 244 K, against 590 K in mean field. Since that state isn't the collinear order that was calculated, neither of its temperatures is given as a value. Couplings from small turns may not hold so far from the calculated order, so they suggest only that turning some spins would lower it. Moments this small change their size as they turn, which the model leaves out, so the temperatures may be wrong by a factor of two or more. In a ferrimagnet the Curie–Weiss temperature describes only the susceptibility far above the transition, and says little about the transition itself.", "The response is on a k-mesh of 486 points, with a smearing of 0.1 eV.", "A metal's distant couplings converge slowly. In our test on 142 metals of up to 16 atoms, by the force theorem, a k-mesh 1.5 times as fine, with the couplings faded out by 36 Å, changed the mean-field temperature by a median 1%. It changed those stiffnesses and magnon speeds that we would give as values by a median 3%, and one in ten by over 14%, and it reversed the order's stability against small turns in 9 of the metals.", "The remaining notes are on the crystal's structure and ground state.", "The magnetic order is undecided, since the lowest states are too close to rank with confidence.", "In its magnetic order, a distortion strains the crystal by up to 0.4% and shifts atoms by up to 0.03 Å, which is averaged out in the structure that is given."]}, "run_times": {"this_property": ["r²SCAN single point (11 atoms, 75 k-points, spin-polarised, light settings): 16 s on 4 vCPUs (AMD EPYC).", "r²SCAN single point with exchange couplings (11 atoms, 486 k-points, spin-polarised): 19 min on 16 vCPUs (Intel Xeon).", "UppASD, classical Heisenberg Monte Carlo temperature scan with the model's ground state (6 spins and 5,426 couplings per cell, supercells of some thousands of spins): 11 min on 4 vCPUs (Intel Xeon).", "Together these used 5.7 vCPU-hours."]}}